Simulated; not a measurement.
{"material": "amorphous Ge₂₃Sb₁₅Se₄₃.₄S₁₈.₆", "family": "chalcogenide glasses", "design": {"Ge": 23, "As": 0, "Sb": 15, "Si": 0, "Ga": 0, "chalcogens": {"Se": 70, "S": 30}}, "nominal_atomic_percent": {"Ge": 23, "Sb": 15, "Se": 43.4, "S": 18.6}, "method": "A learned potential (a NEP fitted to r²SCAN-D3) cooled 16 melts of about 400 atoms from 1400 K at 0.5 K/ps in LAMMPS. The melts were cooled under 0.1 GPa, which was then released. The densities and neighbours are the potential's, at 300 K, over the 16 that stayed amorphous. The mean coordination counts an atom's neighbours, which lie within 1.18 times the sum of the covalent radii. The neighbours are counted in the same way. The rest are means over small cells, which the potential quenched faster. r²SCAN-D3 in the DFT code relaxed the atoms without spin, in a cell whose volume the potential had set, and HSE06 was run on the result. A gap lies between a cell's highest filled and lowest empty levels at Γ. The gap without tail states leaves about four orbitals per hundred atoms out of each band. The formation energy is from the elements' crystals, with no correction. The quench is many orders of magnitude faster than any real melt's, and the glass has no hydrogen or pores, so a deposited film may be denser or lighter. This composition may crystallise or unmix when it is really melted. In tests r²SCAN-D3 lowered the potential's resting cells by 20 to 75 meV/atom, so the potential's structures are approximate.", "check_against_measurements": {"summary": "This method's density was compared with 44 bulk chalcogenide glasses. It was 5% low on average and 12% low at worst, and a change between any two was off by 4.4% (root mean square). Between like glasses of one series it did no better than keeping the volume of an atom constant. The error follows the composition, for a reason that is unchecked. Ge–As–Se glasses with at most 25% Ge and at least 60% Se were 6 to 10% too light and GeS₂ 12%, while selenides with 33 to 40% Ge were within 2%, glasses with Ga within about 3%, and tellurides 0 to 5% too light. The number density is the same quantity over the known mean mass, so it has the same errors. No deposited film was compared, and nor was any gap, formation energy or coordination number.", "properties": {"density": {"bar": "met", "least_change_taken_as_resolved": "13%"}, "number density": {"bar": "met", "least_change_taken_as_resolved": "13%"}}}, "density_g_per_cm3": {"mean": 4.177, "standard_error": 0.009}, "atoms_per_nm3": {"mean": 33.445, "standard_error": 0.076}, "mean_coordination": {"mean": 2.664, "standard_error": 0.005}, "formation_energy_ev_per_atom": {"mean": -0.216, "standard_error": 0.002}, "r2scan_gap_ev": {"mean": 1.117, "standard_error": 0.114}, "r2scan_gap_without_tail_states_ev": {"mean": 1.826, "standard_error": 0.027}, "hse06_gap_ev": {"mean": 1.504, "standard_error": 0.131}, "hse06_gap_without_tail_states_ev": {"mean": 2.325, "standard_error": 0.027}, "each_glass_density_g_per_cm3": [4.224, 4.135, 4.153, 4.098, 4.165, 4.155, 4.205, 4.179, 4.239, 4.169, 4.21, 4.185, 4.228, 4.138, 4.176, 4.17], "neighbours": {"Ge": {"Ge": {"number": 0.056, "distance_angstrom": 2.54}, "Sb": {"number": 0.04, "distance_angstrom": 2.768}, "S": {"number": 1.15, "distance_angstrom": 2.257}, "Se": {"number": 2.638, "distance_angstrom": 2.41}}, "Sb": {"Ge": {"number": 0.061, "distance_angstrom": 2.768}, "Sb": {"number": 0.087, "distance_angstrom": 2.975}, "S": {"number": 0.791, "distance_angstrom": 2.505}, "Se": {"number": 2.128, "distance_angstrom": 2.667}}, "S": {"Ge": {"number": 1.423, "distance_angstrom": 2.257}, "Sb": {"number": 0.638, "distance_angstrom": 2.505}, "Se": {"number": 0.001, "distance_angstrom": 2.197}}, "Se": {"Ge": {"number": 1.398, "distance_angstrom": 2.41}, "Sb": {"number": 0.736, "distance_angstrom": 2.667}, "S": {"number": 0.0, "distance_angstrom": 2.197}, "Se": {"number": 0.001, "distance_angstrom": 2.323}}}, "small_cells": {"asked": 6, "relaxed": 6, "with_hse06": 6, "whose_relaxation_ended_early": 0, "with_crystalline_order": 0}, "run_times": ["a learned potential's quench at 0.5 K/ps in LAMMPS, 4 melts to a run, 4 runs (399 to 401 atoms): 5,970 to 8,384 s each on 4 vCPUs (AMD EPYC).", "a learned potential's quench of 6 small cells in LAMMPS (81 atoms): 233 s on 4 vCPUs (AMD EPYC).", "r²SCAN-D3 relaxation, 6 runs (79 to 81 atoms): 71 to 382 s each on 16 vCPUs (AMD EPYC).", "r²SCAN-D3 single point, 6 runs (79 to 81 atoms): 9 to 21 s each on 16 vCPUs (AMD EPYC, Intel Xeon).", "HSE06 single point, 6 runs (79 to 81 atoms): 26 to 41 s each on 16 vCPUs (AMD EPYC, Intel Xeon)."]}